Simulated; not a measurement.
{"formula": "Cs3Rb2KF6", "space_group": "C2/m", "property": "Bader charges", "method": {"name": "r²SCAN, with Bader's analysis of the density", "program": "our DFT code", "known_error": "In our tests on over 100 crystals, our DFT code's and VASP's mean charges of an element differed by 0.01 e in the median, and by about 0.3 e at most, in perchlorates, where our DFT code's match a calculation with all the electrons."}, "notes": ["A Bader charge is not an oxidation state: in a salt it's usually smaller, and in an alloy it also counts how the atoms share the space.", "Our own script averages the atoms' charges, and gives any maximum of the density on a bond between two like atoms of a non-metal or metalloid to those atoms.", "The remaining notes are on the crystal's structure and ground state.", "The gap of a halide in r²SCAN is typically 25 to 35% too narrow, by our tests."], "values": {"mean_charges_e": {"Cs": 0.89, "Rb": 0.88, "K": 0.88, "F": -0.89}, "mean_basin_volumes_Å3": {"Cs": 34.8, "Rb": 26.6, "K": 20.8, "F": 18.3}}, "structure": {"cell": {"a": 7.062, "b": 12.229, "c": 7.083, "beta": 109.41}, "sites": [["Cs", "2a", 0, 0, 0], ["Cs", "4g", 0, 0.3324, 0], ["Rb", "4h", 0, 0.1665, 0.5], ["K", "2d", 0, 0.5, 0.5], ["F", "4i", 0.2533, 0, 0.7294], ["F", "8j", 0.2374, 0.3385, 0.7277]], "relaxed_in": "r²SCAN", "starting_structure": "a calculated one from the Alexandria database"}, "ground_state": {"method": "r²SCAN", "program": "our DFT code", "energy_above_hull_meV_per_atom": 13, "magnetic_order": "none"}, "run_times": {"this_property": ["Our DFT code, r²SCAN single point with Bader charges (12 atoms, 135 k-points): 22 s on 4 vCPUs (AMD EPYC)."]}}